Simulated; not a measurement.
{"formula": "NaCmPo2", "space_group": "R-3m", "property": "band gap", "method": {"name": "HSE06, without phonons or spin–orbit coupling", "program": "dft", "known_error": "We have no test on such magnets, and in our tests on four magnetic dioxides of actinides HSE06 missed the measured gap by 0.3 eV on average."}, "notes": ["Whether the gap is direct is judged in the zone of the magnetic cell, which is twice as large as the crystal's primitive cell and folds its bands.", "Spin–orbit coupling, which is left out, may narrow this gap.", "In our tests on 27 insulators with polonium, it took 0.7 eV off the gap in the median, and up to 1.5.", "HSE06 with spin–orbit coupling isn't set up here for magnets.", "The remaining notes are on the crystal's structure and ground state.", "Nearly all the compounds of Cm and Po from which the hull is built are copies of like elements' compounds, so a missing competing phase is likelier than usual.", "The ground state's two gaps alone don't show whether spin–orbit coupling has inverted the bands.", "r²SCAN+rVV10 can choose the wrong magnetic order, or give one to a crystal that really has none."], "structure": {"cell": {"a": 4.569, "c": 22.848}, "sites": [["Na", "3a", 0, 0, 0], ["Cm", "3b", 0, 0, 0.5], ["Po", "6c", 0, 0, 0.2474]], "relaxed_in": "r²SCAN+rVV10", "starting_structure": "a guess, made by putting other elements into another crystal's structure, with its cell estimated from like compounds, by learned potentials and a fit to DFT's volumes"}, "values": {"band_gap_eV": 1.6, "gap_type": "direct", "least_direct_gap_eV": 1.6, "band_gap_with_spin_orbit_eV": null}, "ground_state": {"method": "r²SCAN+rVV10", "program": "dft", "energy_above_hull_meV_per_atom": 0, "band_gap_eV": 1.4, "band_gap_with_spin_orbit_eV": 0.74, "magnetic_order": "antiferromagnetic"}, "run_times": {"this_property": ["HSE06 single point with band energies (8 atoms, 45 k-points, bands at 8 k-points, spin-polarised): 7.3 min on 16 vCPUs (Intel Xeon).", "PBEsol+U single point (8 atoms, 12 k-points, spin-polarised): 3 s on 4 vCPUs (AMD EPYC).", "HSE06 single point (8 atoms, 45 k-points, spin-polarised): 3.1 min on 16 vCPUs (Intel Xeon).", "Together these used 2.8 vCPU-hours."]}}